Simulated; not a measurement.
{"formula": "Na8SnSb4", "space_group": "Fd-3m", "property": "band gap under pressure", "method": {"name": "r²SCAN+rVV10, from cells of slightly less and more volume with the shape and atoms relaxed, at 0 K", "program": "dft", "known_error": "In our tests of r²SCAN on nine mostly stiff crystals without moments, the gap's dE/d ln V was on average 1.0 eV from the measured one and its dE/dP 7 meV per GPa, though a soft crystal's error per GPa can be many times that."}, "notes": ["The slopes leave out spin–orbit coupling, which can change them.", "The remaining notes are on the crystal's structure and ground state.", "With spin–orbit coupling a gap in r²SCAN+rVV10 is usually too narrow, so it needn't be nearer the real one than the gap without."], "caution": "Some of these results are doubtful; see the notes after them.", "values": {"gap_slope_with_pressure_meV_per_GPa": -9.7, "gap_slope_with_log_volume_eV": 0.21, "least_direct_gap_slope_with_log_volume_eV": 0.31, "hydrostatic_bulk_modulus_GPa": 21.6}, "structure": {"origin_choice": 2, "cell": {"a": 14.717}, "sites": [["Na", "16c", 0, 0, 0], ["Na", "48f", 0.3963, 0.125, 0.125], ["Sn", "8a", 0.125, 0.125, 0.125], ["Sb", "32e", 0.2366, 0.2366, 0.2366]], "relaxed_in": "r²SCAN+rVV10", "starting_structure": "a measured one from the Crystallography Open Database"}, "ground_state": {"method": "r²SCAN+rVV10", "program": "dft", "energy_above_hull_meV_per_atom": 0, "band_gap_eV": 0.46, "band_gap_with_spin_orbit_eV": 0.32, "magnetic_order": "none"}, "notes_on_the_results": {"notes": ["With 2% less and more volume (steps of 0.02 in ln V), and the shape and atoms relaxed, the pressure changes by +0.45 and −0.42 GPa, which is a bulk modulus of 21.6 GPa.", "The r²SCAN+rVV10 gap changes by −5 meV when squeezed and by +3 meV when stretched, so dE/d ln V is 0.21 eV and dE/dP is −9.7 meV per GPa.", "The least direct gap changes by −7 meV when squeezed and by +5 meV when stretched, so its dE/d ln V is 0.31 eV and its dE/dP is −14.4 meV per GPa.", "A slope of under 1 eV in the volume is within the method's error, so even its sign is unsure.", "The remaining notes are on the crystal's structure and ground state.", "The ground state's band edges weren't searched for again with spin–orbit coupling, so its gap with that may be too wide.", "In r²SCAN+rVV10, a gap as narrow as this crystal's is often half the real one, or less."]}, "run_times": {"this_property": ["r²SCAN+rVV10 relaxation in a fixed cell, 3 runs (26 atoms, 4×4×4 k-mesh): from 14 s (1 step) to 28 s (4 steps) on 16 vCPUs (AMD EPYC), summing to 64 s.", "r²SCAN+rVV10 single point with band energies, 3 runs (26 atoms, 3×3×3 k-mesh): from 13 s (bands at 18 k-points) to 20 s (bands at 17 k-points) on 16 vCPUs (AMD EPYC), summing to 47 s.", "Together these used 30 vCPU-minutes."]}}